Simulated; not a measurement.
{"formula": "Rb2HfI5Br", "space_group": "I4mm", "property": "Bader charges", "method": {"name": "r²SCAN+rVV10, with Bader's analysis of the density", "program": "our DFT code", "known_error": "In our tests on over 100 crystals, our DFT code's and VASP's mean charges of an element differed by 0.01 e in the median, and by about 0.3 e at most, in perchlorates, where our DFT code's match a calculation with all the electrons."}, "notes": ["A Bader charge is not an oxidation state: in a salt it's usually smaller, and in an alloy it also counts how the atoms share the space.", "Our own script averages the atoms' charges, and gives any maximum of the density on a bond between two like atoms of a non-metal or metalloid to those atoms.", "The values leave out spin–orbit coupling.", "The remaining notes are on the crystal's structure and ground state.", "The gap of a halide in r²SCAN+rVV10 is typically 25 to 35% too narrow, by our tests.", "With spin–orbit coupling a gap in r²SCAN+rVV10 is usually too narrow, so it needn't be nearer the real one than the gap without."], "structure": {"cell": {"a": 8.13, "c": 11.049}, "sites": [["Rb", "4b", 0, 0.5, 0], ["Hf", "2a", 0, 0, 0.245], ["I", "2a", 0, 0, 0.5012], ["I", "8c", 0.2475, 0.2475, 0.2501], ["Br", "2a", 0, 0, 0.0115]], "relaxed_in": "r²SCAN+rVV10", "starting_structure": "a calculated one from the Alexandria database"}, "values": {"mean_charges_e": {"Rb": 0.87, "Hf": 2.14, "I": -0.64, "Br": -0.67}, "mean_basin_volumes_Å3": {"Rb": 31.6, "Hf": 13.6, "I": 49.4, "Br": 41.2}}, "ground_state": {"method": "r²SCAN+rVV10", "program": "our DFT code", "energy_above_hull_meV_per_atom": 12, "magnetic_order": "none"}, "run_times": {"this_property": ["Our DFT code, r²SCAN+rVV10 single point with Bader charges (9 atoms, 5×5×5 k-mesh): 50 s on 4 vCPUs (Intel Xeon)."]}}